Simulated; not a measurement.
{"formula": "Sc2Ge2O7", "space_group": "Fd-3m", "property": "Seebeck coefficient against doping and temperature", "of": {"carriers": "electrons"}, "method": {"name": "Boltzmann equation at a constant relaxation time, on r²SCAN's bands with spin–orbit coupling", "program": "The DFT code and BoltzTraP2 26.3.1", "known_error": "In our only tests with gaps over 1 eV in r²SCAN, on three oxides and TiCoSb, whose gaps reach 2.2 eV, it fell short of all 14 measured coefficients, typically by a third."}, "notes": ["BoltzTraP2 interpolated the bands from 69 k-points that symmetry leaves distinct, and misses further points near the edges by about 2 meV.", "Each mass is that of one parabolic band with as many electrons and the same conductivity or Seebeck coefficient.", "While one sign of carrier conducts, the coefficient depends on how the relaxation time changes with energy, and not on its length. The second set of values has scattering in proportion to the density of states, which in doped crystals missed measurements by more, nearly always falling short, and sometimes had the wrong sign.", "Doping only moves the Fermi level in the static crystal's bands, which is crude at 10²¹ per cm³. Phonon drag and polarons are left out, and whether the crystal can be so doped or so heated isn't calculated.", "The remaining notes are on the crystal's structure and ground state.", "The gap in r²SCAN is typically 20 to 30% too narrow, by our tests."], "caution": "Some of these results are doubtful; see the notes after them.", "values": {"net_doping_per_cm3": [1e+18, 1e+19, 1e+20, 1e+21], "seebeck_coefficient_microvolt_per_K": {"300 K": [-729, -530, -334, -150], "600 K": [-810, -612, -414, -219], "900 K": [-859, -660, -462, -266]}, "seebeck_coefficient_with_scattering_by_density_of_states_microvolt_per_K": {"300 K": [-663, -465, -269, -91], "600 K": [-760, -562, -364, -173], "900 K": [-827, -628, -431, -238]}, "conductivity_over_relaxation_time_1e18_per_ohm_m_s": {"300 K": [0.012, 0.12, 1.2, 10], "600 K": [0.0069, 0.069, 0.68, 6.2], "900 K": [0.0048, 0.048, 0.47, 4.5]}, "fermi_level_above_the_conduction_band_bottom_eV": {"300 K": [-0.16, -0.1, -0.04, 0.03], "600 K": [-0.39, -0.27, -0.15, -0.02], "900 K": [-0.63, -0.46, -0.28, -0.09]}, "conductivity_mass_in_electron_masses": {"300 K": [2.4, 2.4, 2.4, 2.8], "600 K": [4.1, 4.1, 4.1, 4.5], "900 K": [5.9, 5.9, 5.9, 6.3]}, "seebeck_mass_in_electron_masses": {"300 K": [6.2, 6.2, 6.2, 6.1], "600 K": [5.8, 5.8, 5.8, 5.7], "900 K": [5.6, 5.6, 5.6, 5.6]}, "highest_power_factor_over_relaxation_time_1e10_W_per_m_K2_s": {"300 K": 23, "600 K": 30, "900 K": 32}, "doping_at_that_power_factor_per_cm3": {"300 K": 8e+20, "600 K": 1e+21, "900 K": 1e+21}, "seebeck_coefficient_at_that_power_factor_microvolt_per_K": {"300 K": -170, "600 K": -219, "900 K": -266}, "gap_of_these_bands_eV": 4.26}, "structure": {"origin_choice": 2, "cell": {"a": 9.607}, "sites": [["Sc", "16c", 0, 0, 0], ["Ge", "16d", 0.5, 0.5, 0.5], ["O", "8a", 0.125, 0.125, 0.125], ["O", "48f", 0.4181, 0.125, 0.125]], "relaxed_in": "r²SCAN", "starting_structure": "a calculated one from the Materials Project"}, "ground_state": {"method": "r²SCAN", "program": "dft", "energy_above_hull_meV_per_atom": 0, "magnetic_order": "none"}, "notes_on_the_results": {"notes": ["The bands have a gap of 4.26 eV, against a gap of 4.26 eV without spin–orbit coupling.", "Within 0.3 eV of their bottom, the conduction bands have minima at a point near k = (0.69, 0, 0) (6 valleys), at X (3 valleys, 0.05 eV higher), at Γ (one valley, shared by 2 bands, 0.10 eV higher) and at Γ (one valley, shared by 2 bands, 0.21 eV higher). Here k is in the reciprocal axes of the conventional cell. Valleys with a barrier of under 15 meV between them count as one.", "The highest power factor is sought among the dopings of 10¹⁷ to 10²¹ per cm³ that give the coefficient the carriers' own sign, and leave the Fermi level within 0.5 eV of the gap. At 600 and 900 K it is still rising at one of those limits."]}, "run_times": {"this_property": ["r²SCAN+SOC single point with band energies (22 atoms, 4×4×4 k-mesh, bands at 16 k-points): 21 s on 4 vCPUs (AMD EPYC 9R45).", "r²SCAN+SOC single point with band energies, 2 runs (22 atoms, 4×4×4 k-mesh): 15 s (bands at 8 k-points) and 38 s (bands at 77 k-points) on 16 vCPUs (AMD EPYC).", "BoltzTraP2, band interpolation and Boltzmann transport (22 atoms, 20 bands, 69 irreducible k-points): 8 s on 4 vCPUs (Intel Xeon).", "BoltzTraP2, band interpolation and search for valleys (22 atoms, 20 bands, 69 irreducible k-points): 3 s on 4 vCPUs (Intel Xeon).", "Together these used 16 vCPU-minutes."]}}